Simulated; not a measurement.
{"formula": "ZnGaSnSb3", "space_group": "Imm2", "property": "optical response and colour of a metal", "method": {"name": "r²SCAN+rVV10", "program": "dft", "known_error": "In our tests on 21 metals, its reflectance near 633 nm missed the measured one by 4 percentage points in the median, but by 19 to 28 in copper, TiN and AuAl₂, and in an earlier test by 38 in VN."}, "notes": ["The spectrum is that of independent particles, without local fields or spin–orbit coupling. The free electrons' damping isn't calculated, but taken as 0.1 eV. The transitions between bands are smeared by 0.1 eV, and their lifetimes, which would smooth peaks and dips, are left out.", "A reflectance is a flat surface's at normal incidence, and the colour is that of its mirror reflection in daylight. They and ε are means over polarisations. The film is free-standing and has that mean ε, and the sunlight is AM1.5G. The sphere is far smaller than the wavelength, and a value for a range is a mean over photon energy. The dip is the lowest clear local minimum from 390 to 750 nm, and its place is only rough."], "caution": "Some of these results are doubtful; see the notes after them.", "values": {"unscreened_plasma_energy_of_free_electrons_eV": null, "polarisation_of_plasmon_and_onset": "none, as they are those of the mean ε", "lowest_plasmon_eV": null, "interband_onset_eV": null, "reflectance_percent": {"450 nm": 45, "550 nm": 41, "633 nm": 42, "650 nm": 42}, "permittivity_at_633_nm": {"ε1": 13, "ε2": 13}, "dip_in_reflectance": {"wavelength_nm": 580, "reflectance_percent": 40}, "interband_ε2": {"0.5 eV": 2.3, "0.75 eV": 2.9, "1 eV": 4.8, "1.25 eV": 9.8, "1.5 eV": 13, "2 eV": 12, "3 eV": 21, "5 eV": 9.5}, "colour_CIELAB": {"L*": 70, "a*": 1, "b*": -4, "C*": 5}, "sunlight_absorbed_by_an_opaque_piece_percent": 57, "daylight_through_a_10_nm_film_percent": 32, "width_of_hyperbolic_range_eV": 0.0, "absorption_of_a_small_sphere_in_water_um2_per_um3": {"400 to 700 nm": 7.3, "700 to 1350 nm": 2.5}, "mean_interband_ε2_from_800_to_2500_nm": 6.6}, "structure": {"cell": {"a": 4.409, "b": 4.43, "c": 18.604}, "sites": [["Zn", "2a", 0, 0, 0], ["Ga", "2a", 0, 0, 0.3469], ["Sn", "2a", 0, 0, 0.6698], ["Sb", "2b", 0, 0.5, 0.265], ["Sb", "2b", 0, 0.5, 0.5769], ["Sb", "2b", 0, 0.5, 0.9253]], "relaxed_in": "r²SCAN+rVV10", "starting_structure": "a calculated one, made by putting other elements into a structure from the Materials Project or the Crystallography Open Database and relaxing it with the learned potential PET-OMat"}, "ground_state": {"method": "r²SCAN+rVV10", "program": "dft", "energy_above_hull_meV_per_atom": 32, "magnetic_order": "none"}, "notes_on_the_results": {"notes": ["In this method it is a semimetal, whose few free carriers depend on how the Fermi level is smeared. Their plasma energy comes out about 0.2 eV, which is too rough to count as a value, and the plasmon gets none either.", "Up to 8 eV, the mean ε₂ of the transitions between bands has a local peak of 23 at 3.2 eV. It is already over 1 at 0.3 eV, the lowest energy that is looked at, so no onset is given.", "At 633 nm, depending on the polarisation, it reflects 40% along a, 40% along b and 44% along c, a contrast of 4 points.", "The absorption of a small sphere of it in water has no strong, clear peak between 0.5 and 5 eV, but rises to 55 μm² per μm³ by 5 eV. The sphere's plasmon needs ε₁ near −3.5 and a small ε₂.", "From 3.47 eV to 3.80 eV, ε₁ is negative for one polarisation and positive for another. But to count as hyperbolic it has to be larger in size than ε₂ in both, and no such range is 0.05 eV wide. Within that stretch it comes nearest at 3.55 eV, where ε is 2.1 + 19i along a, 1.3 + 23i along b and −2.2 + 20i along c.", "The remaining notes are on the crystal's structure and ground state.", "The ground state's bands, in r²SCAN+rVV10, touch or overlap only slightly, and that functional can close a real gap."]}, "run_times": {"this_property": ["r²SCAN+rVV10 single point with independent-particle optics (6 atoms, 392 k-points, 50 empty bands): 54 min on 4 vCPUs (Intel Xeon)."]}}